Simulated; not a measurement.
{"material": "amorphous SiO₂/largely crystalline HfO₂ with an oxide layer of 50% Ag and 50% Mg", "family": "dipole layers between amorphous silica and largely crystalline hafnia", "design": {"dopant": "Mg", "codopant": "Ag", "share": 50}, "added_cations_1e14_per_cm2": {"Ag": 3.63, "Mg": 3.63}, "method": "Learned potentials made this structure. NEP89 quenched the two films, and PET-MAD relaxed them, and then, with every mass set to 25 u, melted the middle of the stack at 5000 K, held it at 3200 K for 4.5 ps, cooled it to 1400 K in 9 ps and then to 100 K, and relaxed it. r²SCAN at 500 eV (PAW, Γ point, dipole correction) then relaxed it for up to 12 steps, towards 0.12 eV/Å. Atoms tagged 0 stayed where the potentials put them, and those tagged 2 moved as one body. The undoped stacks' and crystalline oxides' values were calculated beforehand in the DFT code, with the same PAW files. A threshold shift is the vacuum step of a blank, which is the same stack with a layer of HfO₂, less this stack's.", "check_against_measurements": "This method missed its check: for six elements, differences between mean shifts were 0.32 V off, where 0.25 was allowed and predicting no change gives 0.44. That supports a large change's direction, and not its size. The other quantities are unchecked. No measured shift was compared for Ag.", "limits": "There is no silicon channel, gate metal or fixed charge, and the layer was put at the interface by hand. The potentials have no explicit long-range electrostatics. PET-MAD's energies favour large dipoles more than r²SCAN's do, so it probably exaggerates differences between layers. The slab's free faces can set its gap. The melt's height is fixed by an assumed volume for each oxide, which the added thickness mostly repeats.", "note": "This is one small glass. Its step scatters from glass to glass by 0.6 to 1.2 V, depending on the layer, so only the mean of many is a prediction. A state's shares are as the DFT code divides it among the atoms, and another division would give other shares.", "zero_of_the_shifts": "The blank only adds HfO₂ to HfO₂, which should shift nothing, yet its vacuum step lies 0.26 ± 0.05 V from that of the stack with no layer, for an unknown cause. So the zero of these shifts is unsure by about that much, and those from the blank were mostly more negative than the measured ones.", "threshold_shift_of_all_cells_V": {"mean": -0.776, "standard_error": 0.081, "cells": 123, "mean_from_the_stack_with_no_layer": -0.506}, "r2SCAN": {"vacuum_step_hafnia_less_silica_eV": -0.526, "slab_gap_eV": 2.379, "highest_filled_state_shares": {"O": 0.27, "Si": 0.02, "Hf": 0.0, "Mg": 0.0, "Ag": 0.71}, "lowest_empty_state_shares": {"O": 0.49, "Si": 0.08, "Hf": 0.0, "Mg": 0.02, "Ag": 0.41}, "threshold_shift_V": -0.576, "largest_force_left_eV_per_angstrom": 0.106, "dopants": {"Ag": {"effective_coordination_number": 2.92, "oxygen_bond_angstrom": 2.289, "share_of_its_oxygens_on_Si": 0.92, "share_of_its_oxygens_on_Hf": 0.25}, "Mg": {"effective_coordination_number": 4.19, "oxygen_bond_angstrom": 2.025, "share_of_its_oxygens_on_Si": 0.41, "share_of_its_oxygens_on_Hf": 0.71}}, "Si_O_Si_bridges": 40, "oxygens_on_one_Si": 17, "O_O_bonds": 0}, "structure_from_the_learned_potentials": {"cell_angstrom": [10.5, 10.5, 28.0], "elements": "O Si O Si O O Si Si O Si O Si O O O O Si O O O O Si Si O O O Si O O O O O Si O O O O Si O O O O Si O O Si Si Si O O O Si O O Si O O O O O O Si Si O O O O O Si Si Si Si O O O O O Hf O Hf O Hf O O O O Hf O O O Hf O O O Hf Hf O O O O O Hf O O O Hf O O O O O Hf Hf Hf Hf Hf Hf O O Hf O O O O Hf Hf O Hf O O Hf O Hf O O O O Hf Hf Hf O O O O Mg O O Ag O Mg O Ag Mg O Mg Ag Ag O", "tags": "11000111100000111010100001100110101010001001010000001100100111111111110012121112111122121221121111122122122212211212212221221212222211112212121111111111111111", "positions_angstrom": [[5.097, 1.076, 15.214], [6.364, 2.427, 11.188], [5.775, 4.204, 5.508], [0.482, 7.724, 6.152], [7.397, 4.171, 7.518], [2.8, 3.722, 9.915], [7.444, 10.146, 11.463], [3.7, 0.431, 14.613], [4.861, 1.833, 11.264], [7.151, 4.893, 6.072], [1.87, 5.605, 8.387], [2.647, 4.184, 8.397], [4.549, 8.046, 6.41], [10.038, 4.964, 7.383], [6.799, 2.666, 9.595], [5.739, 5.906, 10.895], [5.822, 7.085, 9.83], [0.224, 9.252, 5.607], [7.338, 7.716, 9.759], [6.677, 8.81, 7.522], [6.24, 9.354, 12.257], [1.114, 0.074, 6.06], [10.056, 5.0, 5.752], [2.691, 8.866, 8.313], [0.391, 0.531, 7.428], [0.276, 5.143, 12.445], [0.188, 5.712, 13.988], [0.072, 7.45, 7.727], [1.223, 1.496, 5.279], [10.243, 5.886, 9.912], [9.836, 1.506, 12.641], [8.544, 4.627, 5.248], [3.116, 8.814, 9.898], [0.797, 4.043, 5.272], [1.377, 1.79, 11.67], [3.434, 2.932, 5.563], [6.872, 10.215, 9.824], [5.918, 7.465, 7.041], [4.088, 4.281, 7.662], [10.306, 6.548, 5.27], [10.334, 7.27, 13.923], [8.363, 1.619, 7.613], [0.286, 5.98, 8.408], [9.818, 3.429, 10.733], [2.669, 10.062, 6.113], [6.774, 5.383, 12.072], [9.507, 0.617, 8.236], [7.537, 9.067, 8.868], [5.611, 6.534, 8.333], [2.092, 7.518, 6.1], [8.942, 9.605, 8.34], [4.738, 3.371, 6.466], [7.296, 1.25, 11.801], [9.942, 1.115, 9.75], [7.131, 2.637, 8.003], [1.788, 3.089, 7.525], [8.311, 5.498, 11.579], [5.706, 2.26, 7.236], [6.842, 6.506, 6.104], [6.481, 3.771, 12.097], [3.344, 10.392, 10.324], [10.258, 1.915, 11.147], [2.806, 6.604, 15.165], [6.515, 6.359, 13.311], [1.695, 5.461, 14.63], [4.645, 8.183, 10.085], [8.837, 9.477, 11.54], [2.128, 7.961, 10.8], [0.953, 1.396, 13.375], [9.763, 4.976, 11.179], [1.808, 2.898, 5.888], [3.081, 8.616, 6.747], [2.73, 1.477, 13.81], [2.103, 8.988, 22.748], [5.35, 5.083, 19.118], [5.603, 8.986, 22.744], [3.546, 6.11, 16.525], [0.3, 8.85, 15.046], [0.625, 2.564, 14.509], [3.854, 2.588, 22.311], [5.262, 8.195, 18.467], [4.092, 2.825, 18.7], [2.115, 2.526, 18.389], [4.556, 3.283, 16.836], [3.856, 4.058, 20.92], [7.355, 4.056, 20.929], [6.272, 2.028, 16.6], [2.112, 6.545, 22.693], [10.373, 1.484, 17.105], [0.353, 4.061, 20.932], [7.352, 2.584, 22.315], [0.79, 10.357, 13.918], [4.153, 0.873, 18.05], [9.102, 6.544, 22.7], [3.715, 6.475, 18.489], [8.88, 10.452, 17.082], [6.231, 2.579, 18.601], [4.048, 9.742, 13.552], [2.36, 5.064, 19.126], [2.107, 3.736, 22.74], [7.357, 1.331, 20.729], [5.407, 8.029, 13.774], [3.861, 6.586, 20.734], [0.346, 1.335, 20.734], [0.034, 4.161, 17.064], [5.606, 5.175, 21.217], [0.351, 9.306, 20.935], [7.356, 6.584, 20.738], [7.502, 6.303, 17.768], [3.852, 9.306, 20.928], [9.101, 3.735, 22.748], [4.984, 9.651, 17.146], [0.559, 8.524, 18.77], [3.854, 7.837, 22.321], [1.877, 0.738, 17.507], [0.353, 7.839, 22.328], [9.103, 5.176, 21.224], [2.37, 7.825, 18.668], [5.604, 1.292, 22.68], [7.353, 7.836, 22.325], [3.852, 1.331, 20.729], [8.901, 9.152, 15.694], [7.355, 9.303, 20.93], [5.605, 6.542, 22.694], [9.656, 2.89, 15.804], [0.352, 2.588, 22.318], [7.75, 3.806, 16.759], [5.604, 10.42, 21.211], [0.355, 6.587, 20.743], [9.101, 8.987, 22.752], [2.102, 10.423, 21.217], [5.601, 3.734, 22.741], [9.244, 5.71, 16.952], [10.33, 7.147, 17.522], [3.829, 6.838, 13.921], [1.793, 10.264, 19.156], [2.101, 1.296, 22.685], [9.102, 10.424, 21.218], [7.196, 4.392, 18.603], [2.106, 5.177, 21.218], [9.036, 9.472, 18.932], [9.099, 1.293, 22.691], [3.053, 10.342, 16.015], [1.988, 7.926, 15.486], [3.02, 2.001, 10.712], [9.136, 4.792, 19.104], [5.588, 8.595, 15.582], [4.83, 0.62, 8.696], [0.525, 9.637, 17.047], [4.646, 10.443, 11.849], [9.528, 5.001, 14.913], [0.204, 8.699, 11.262], [7.203, 7.84, 18.982], [6.732, 0.092, 17.413], [0.722, 3.894, 18.823], [2.627, 5.758, 11.262], [2.84, 3.421, 15.42], [8.129, 1.518, 15.815]]}, "structure_after_r2SCAN": {"cell_angstrom": [10.5, 10.5, 28.0], "elements": "O Si O Si O O Si Si O Si O Si O O O O Si O O O O Si Si O O O Si O O O O O Si O O O O Si O O O O Si O O Si Si Si O O O Si O O Si O O O O O O Si Si O O O O O Si Si Si Si O O O O O Hf O Hf O Hf O O O O Hf O O O Hf O O O Hf Hf O O O O O Hf O O O Hf O O O O O Hf Hf Hf Hf Hf Hf O O Hf O O O O Hf Hf O Hf O O Hf O Hf O O O O Hf Hf Hf O O O O Mg O O Ag O Mg O Ag Mg O Mg Ag Ag O", "tags": "11000111100000111010100001100110101010001001010000001100100111111111110012121112111122121221121111122122122212211212212221221212222211112212121111111111111111", "positions_angstrom": [[5.058, 1.156, 14.72], [6.422, 2.407, 11.154], [5.775, 4.204, 5.508], [0.482, 7.724, 6.152], [7.397, 4.171, 7.518], [2.849, 3.697, 9.912], [7.603, 10.167, 11.465], [3.702, 0.465, 14.118], [4.96, 1.751, 11.152], [7.151, 4.893, 6.072], [1.87, 5.605, 8.387], [2.647, 4.184, 8.397], [4.549, 8.046, 6.41], [10.038, 4.964, 7.383], [6.85, 2.7, 9.586], [5.738, 5.931, 10.898], [5.843, 7.101, 9.823], [0.224, 9.252, 5.607], [7.365, 7.706, 9.747], [6.677, 8.81, 7.522], [6.446, 9.294, 12.22], [1.114, 0.074, 6.06], [10.056, 5.0, 5.752], [2.691, 8.866, 8.313], [0.391, 0.531, 7.428], [0.33, 5.013, 12.16], [0.149, 5.7, 13.629], [0.072, 7.45, 7.727], [1.223, 1.496, 5.279], [10.135, 5.984, 9.847], [9.788, 1.89, 12.638], [8.544, 4.627, 5.248], [3.123, 8.816, 9.882], [0.797, 4.043, 5.272], [1.201, 1.822, 11.405], [3.434, 2.932, 5.563], [6.922, 10.208, 9.864], [5.918, 7.465, 7.041], [4.088, 4.281, 7.662], [10.306, 6.548, 5.27], [10.232, 7.232, 13.499], [8.363, 1.619, 7.613], [0.286, 5.98, 8.408], [9.635, 3.476, 10.457], [2.669, 10.062, 6.113], [6.761, 5.355, 12.066], [9.507, 0.617, 8.236], [7.537, 9.067, 8.868], [5.611, 6.534, 8.333], [2.092, 7.518, 6.1], [8.942, 9.605, 8.34], [4.738, 3.371, 6.466], [7.399, 1.274, 11.775], [9.81, 1.102, 9.747], [7.131, 2.637, 8.003], [1.788, 3.089, 7.525], [8.283, 5.504, 11.554], [5.706, 2.26, 7.236], [6.842, 6.506, 6.104], [6.469, 3.747, 12.079], [3.327, 10.401, 10.247], [10.101, 2.032, 11.042], [2.74, 6.692, 14.714], [6.513, 6.288, 13.331], [1.63, 5.511, 14.305], [4.714, 8.264, 10.099], [9.037, 9.616, 11.565], [2.2, 7.87, 10.74], [0.976, 1.463, 13.11], [9.683, 4.981, 11.02], [1.808, 2.898, 5.888], [3.081, 8.616, 6.747], [2.786, 1.478, 13.174], [1.949, 9.099, 22.21], [5.195, 5.192, 18.594], [5.45, 9.097, 22.206], [3.52, 6.235, 16.052], [0.175, 8.871, 14.56], [0.852, 2.458, 14.437], [3.7, 2.7, 21.772], [5.142, 8.32, 18.085], [3.945, 2.953, 18.206], [1.968, 2.612, 17.88], [4.498, 3.409, 16.353], [3.702, 4.169, 20.381], [7.202, 4.168, 20.39], [6.181, 2.128, 16.126], [1.958, 6.656, 22.154], [10.129, 1.528, 16.721], [0.199, 4.172, 20.393], [7.199, 2.695, 21.776], [0.747, 10.407, 13.504], [4.012, 1.0, 17.569], [8.949, 6.655, 22.161], [3.611, 6.6, 18.002], [8.695, 10.478, 16.541], [6.079, 2.689, 18.124], [4.085, 9.717, 13.148], [2.243, 5.152, 18.588], [1.953, 3.848, 22.202], [7.204, 1.443, 20.19], [5.401, 8.006, 13.532], [3.708, 6.698, 20.196], [0.192, 1.446, 20.195], [-0.132, 4.174, 16.59], [5.452, 5.287, 20.678], [0.197, 9.418, 20.396], [7.202, 6.696, 20.199], [7.37, 6.394, 17.217], [3.698, 9.418, 20.389], [8.948, 3.847, 22.21], [4.82, 9.773, 16.78], [0.421, 8.608, 18.213], [3.701, 7.949, 21.782], [1.688, 0.865, 16.946], [0.199, 7.951, 21.789], [8.95, 5.288, 20.686], [2.232, 7.925, 18.129], [5.451, 1.404, 22.142], [7.2, 7.948, 21.786], [3.698, 1.443, 20.19], [8.753, 9.209, 15.125], [7.202, 9.415, 20.391], [5.451, 6.654, 22.155], [9.539, 2.886, 15.306], [0.198, 2.7, 21.78], [7.63, 3.837, 16.269], [5.451, 10.531, 20.673], [0.202, 6.698, 20.204], [8.948, 9.099, 22.214], [1.948, 10.535, 20.678], [5.447, 3.846, 22.202], [9.126, 5.76, 16.454], [10.253, 7.218, 16.894], [3.759, 6.833, 13.444], [1.618, 10.368, 18.592], [1.948, 1.408, 22.146], [8.948, 10.535, 20.679], [7.04, 4.508, 18.072], [1.953, 5.288, 20.68], [8.84, 9.394, 18.347], [8.946, 1.405, 22.153], [2.956, 10.481, 15.504], [1.926, 8.03, 14.96], [3.062, 2.079, 11.043], [8.981, 4.924, 18.569], [5.44, 8.605, 15.307], [4.495, 0.841, 8.584], [0.38, 9.718, 16.491], [4.886, 10.28, 11.457], [9.448, 4.945, 14.441], [0.304, 8.678, 11.129], [7.135, 7.969, 18.448], [6.589, 0.188, 16.966], [0.597, 3.966, 18.318], [2.849, 5.712, 11.33], [2.722, 3.495, 15.165], [7.996, 1.549, 15.286]]}, "run_times": ["melt and quench of 2 cells with the learned potential PET-MAD, 64 runs (158 atoms): 2,712 to 5,168 s each on 4 vCPUs (AMD EPYC, Intel Xeon).", "r²SCAN relaxation, 124 runs (158 atoms): 103 to 993 s each on 16 vCPUs (AMD EPYC, Intel Xeon).", "HSE06 single point, 3 runs (158 atoms): 887 to 1,082 s each on 16 vCPUs (Intel Xeon)."]}